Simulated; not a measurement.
{"formula": "SbS2", "space_group": "C2/m", "property": "Seebeck coefficient against doping and temperature", "of": {"carriers": "electrons"}, "method": {"name": "Boltzmann equation at a constant relaxation time, on HSE06's bands with spin–orbit coupling, as our own script fitted them to its levels and r²SCAN's", "program": "The DFT code and BoltzTraP2 26.3.1", "known_error": "In our tests on 16 doped crystals with gaps under 1 eV in r²SCAN, it missed 66 measured coefficients by 20 μV/K in the median, and nine in ten by under 70."}, "notes": ["BoltzTraP2 interpolated the bands from 617 k-points that symmetry leaves distinct, and misses further points near the edges by about 1 meV.", "Each mass is that of one parabolic band with as many electrons and the same conductivity or Seebeck coefficient.", "The values without an axis are for grains of all orientations side by side. In so low a symmetry the axes are the conductivity's principal ones, which are found anew at each doping and temperature.", "While one sign of carrier conducts, the coefficient depends on how the relaxation time changes with energy, and not on its length. The second set of values has scattering in proportion to the density of states, which in doped crystals missed measurements by more, nearly always falling short, and sometimes had the wrong sign.", "Doping only moves the Fermi level in the static crystal's bands, which is crude at 10²¹ per cm³. Phonon drag and polarons are left out, and whether the crystal can be so doped or so heated isn't calculated.", "The remaining notes are on the crystal's structure and ground state.", "Without spin–orbit coupling, a narrow gap in r²SCAN+rVV10 of a compound of Sb, Te, Hg or Tl can be too wide as well as too narrow."], "values": {"net_doping_per_cm3": [1e+18, 1e+19, 1e+20, 1e+21], "seebeck_coefficient_microvolt_per_K": {"300 K": [-457, -268, -125, -47], "600 K": [-588, -392, -213, -85], "900 K": [-658, -463, -273, -114]}, "seebeck_coefficient_with_scattering_by_density_of_states_microvolt_per_K": {"300 K": [-370, -182, -55, -22], "600 K": [-484, -290, -121, -39], "900 K": [-558, -362, -179, -62]}, "seebeck_coefficient_by_axis_microvolt_per_K": {"best conducting": {"300 K": [-466, -277, -132, -45], "600 K": [-598, -402, -221, -84], "900 K": [-666, -470, -278, -115]}, "second": {"300 K": [-447, -258, -117, -54], "600 K": [-576, -381, -204, -88], "900 K": [-650, -456, -268, -116]}, "third": {"300 K": [-442, -253, -110, -49], "600 K": [-566, -370, -193, -82], "900 K": [-637, -443, -255, -107]}}, "conductivity_over_relaxation_time_1e18_per_ohm_m_s": {"300 K": [0.077, 0.76, 7.0, 52], "600 K": [0.067, 0.67, 6.3, 50], "900 K": [0.059, 0.59, 5.7, 48]}, "conductivity_over_relaxation_time_by_axis_1e18_per_ohm_m_s": {"best conducting": {"300 K": [0.13, 1.3, 13, 110], "600 K": [0.12, 1.2, 12, 100], "900 K": [0.11, 1.1, 11, 96]}, "second": {"300 K": [0.053, 0.52, 4.4, 30], "600 K": [0.042, 0.42, 3.9, 29], "900 K": [0.036, 0.36, 3.4, 28]}, "third": {"300 K": [0.046, 0.45, 3.7, 20], "600 K": [0.035, 0.34, 3.1, 20], "900 K": [0.028, 0.28, 2.6, 19]}}, "undoped_seebeck_coefficient_microvolt_per_K": {"900 K": -304}, "undoped_seebeck_coefficient_with_scattering_by_density_of_states_microvolt_per_K": {"900 K": -627}, "undoped_seebeck_coefficient_by_axis_microvolt_per_K": {"best conducting": {"900 K": -502}, "second": {"900 K": -66}, "third": {"900 K": -50}}, "undoped_conductivity_over_relaxation_time_1e18_per_ohm_m_s": {"900 K": 0.0038}, "undoped_conductivity_over_relaxation_time_by_axis_1e18_per_ohm_m_s": {"best conducting": {"900 K": 0.0064}, "second": {"900 K": 0.0028}, "third": {"900 K": 0.0023}}, "undoped_carriers_of_each_sign_per_cm3": {"900 K": 4.4e+16}, "fermi_level_above_the_conduction_band_bottom_eV": {"300 K": [-0.07, 0.0, 0.09, 0.29], "600 K": [-0.21, -0.08, 0.05, 0.28], "900 K": [-0.38, -0.2, -0.01, 0.26]}, "conductivity_mass_in_electron_masses": {"300 K": [0.37, 0.37, 0.41, 0.54], "600 K": [0.42, 0.42, 0.44, 0.56], "900 K": [0.48, 0.48, 0.49, 0.59]}, "seebeck_mass_in_electron_masses": {"300 K": [0.75, 0.79, 1.0, 1.6], "600 K": [1.0, 1.1, 1.2, 1.5], "900 K": [1.2, 1.2, 1.3, 1.4]}, "highest_power_factor_over_relaxation_time_1e10_W_per_m_K2_s": {"300 K": 12, "600 K": 39, "900 K": 65}, "doping_at_that_power_factor_per_cm3": {"300 K": 7e+20, "600 K": 6e+20, "900 K": 6e+20}, "seebeck_coefficient_at_that_power_factor_microvolt_per_K": {"300 K": -56, "600 K": -112, "900 K": -143}, "with_a_coefficient_of_at_least_100_microvolt_per_K": {"highest_power_factor_over_relaxation_time_1e10_W_per_m_K2_s": {"300 K": 11}, "doping_at_that_power_factor_per_cm3": {"300 K": 2e+20}, "seebeck_coefficient_at_that_power_factor_microvolt_per_K": {"300 K": -101}}, "gap_of_these_bands_eV": 1.34}, "structure": {"cell": {"a": 13.69, "b": 3.926, "c": 5.507, "beta": 109.3}, "sites": [["Sb", "4i", 0.1413, 0, 0.2554], ["S", "4i", 0.2185, 0, 0.7258], ["S", "4i", 0.4944, 0, 0.6824]], "relaxed_in": "r²SCAN+rVV10", "starting_structure": "a calculated one from the Alexandria database"}, "ground_state": {"method": "r²SCAN+rVV10", "program": "dft", "energy_above_hull_meV_per_atom": 27, "magnetic_order": "none"}, "notes_on_the_results": {"notes": ["The bands are r²SCAN's, corrected by a fit to HSE06's own levels at 66 k-points. Near the edges the fit misses a point that is left out of it by about 3 meV, on average.", "The bands have a gap of 1.34 eV, against a gap of 0.93 eV in r²SCAN with spin–orbit coupling.", "Within 0.3 eV of their bottom, the conduction bands have minima at a point near k = (0, 0.46, 0.5) (2 valleys), at the zone-boundary point k = (0, 0, 0.5) (one valley, 0.20 eV higher) and at a point near k = (0.75, 0, 0.17) (2 valleys, 0.23 eV higher). Here k is in the reciprocal axes of the conventional cell. Valleys with a barrier of under 15 meV between them count as one.", "The undoped values hang on the gap, and the coefficient above all on the assumption that electrons and holes have the same relaxation time. At 900 K they hold only for a perfect crystal, since a real one's defects can outnumber so few carriers. At 300 and 600 K the gap is too wide for the sums to give them.", "The highest power factor is sought among the dopings of 10¹⁷ to 10²¹ per cm³ that give the coefficient the carriers' own sign, and leave the Fermi level within 0.5 eV of the gap. At 300 K its coefficient is under 100 μV/K in size, so the carriers' own conduction of heat would leave a poor thermoelectric.", "The remaining notes are on the crystal's structure and ground state.", "Another structure of this formula, one built by analogy with a form of BiS₂, in space group C2/m too but with its atoms arranged differently, lies 20 meV per atom below the crystal."]}, "run_times": {"this_property": ["r²SCAN single point, 2 runs (6 atoms): 7 s (64 k-points) and 15 s (315 k-points) on 4 vCPUs (AMD EPYC).", "r²SCAN single point with band energies, 3 runs (6 atoms, 64 k-points): from 7 s (bands at 10 k-points) to 14 s (bands at 113 k-points) on 4 vCPUs (AMD EPYC), summing to 28 s.", "r²SCAN+SOC single point with band energies, 7 runs (6 atoms, 64 k-points): from 6 s (bands at 25 k-points) to 53 s (bands at 146 k-points) on 16 vCPUs (AMD EPYC), summing to 2.3 min.", "r²SCAN+SOC single point with band energies (6 atoms, 64 k-points, bands at 18 k-points): 17 s on 4 vCPUs (AMD EPYC).", "Gaussian-process model of a hybrid's correction to the bands, 3 runs: 1 to 2 s each on 4 vCPUs (AMD EPYC), summing to 4 s.", "HSE06+SOC single point with band energies, 2 runs (6 atoms, 48 k-points, light settings): 48 s (bands at 20 k-points) and 64 s (bands at 28 k-points) on 16 vCPUs (AMD EPYC).", "BoltzTraP2, band interpolation and Boltzmann transport (6 atoms, 5 bands, 617 irreducible k-points): 7 s on 4 vCPUs (AMD EPYC).", "BoltzTraP2, band interpolation and search for valleys (6 atoms, 5 bands, 617 irreducible k-points): 6 s on 4 vCPUs (AMD EPYC).", "Together these used 73 vCPU-minutes."]}}